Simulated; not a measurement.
{"formula": "Pr(SO4)(OH)", "space_group": "P2_1/c", "property": "lattice thermal conductivity", "of": {"temperature_K": 600}, "method": {"name": "the phonons' Boltzmann equation with three-phonon, four-phonon and isotope scattering, and wave-like tunnelling between branches, on forces from r²SCAN", "program": "Our DFT code, phono3py 4.13 and FourPhonon 1.3, with our own scripts for the force constants", "known_error": "In our tests near 300 K, some in PBEsol, crystals that were too anharmonic for this method or had imaginary modes came out at 0.3 to 4 times the measured value."}, "notes": ["Wavevectors q are in the reciprocal axes of the conventional cell.", "Our tests of these vibrations against measurement had no crystal with a partly filled 4f shell in the core.", "The remaining notes are on the crystal's structure and ground state.", "Pr is calculated as trivalent, with its 4f electrons held in the core, so their moment and levels are left out. Its PAW file is pslibrary's, regenerated with an added f projector that was set by agreement with VASP.", "Pr's filled 4f level can really lie above the anions' bands, and narrow the gap greatly.", "The gap in r²SCAN is usually too narrow, unless a real 4f level lies inside it."], "caution": "Some of these results are doubtful; see the notes after them.", "values": {"conductivity_W_per_m_K": null}, "structure": {"cell": {"a": 4.52, "b": 12.578, "c": 7.092, "beta": 111.38}, "sites": [["Pr", "4e", 0.1636, 0.0653, 0.3017], ["H", "4e", 0.2096, 0.6542, -0.028], ["S", "4e", 0.4031, 0.1448, 0.8857], ["O", "4e", 0.198, 0.0688, 0.9482], ["O", "4e", 0.2254, 0.2438, 0.816], ["O", "4e", 0.2368, 0.586, 0.0402], ["O", "4e", 0.3055, 0.6653, 0.441], ["O", "4e", 0.4696, 0.0953, 0.7163]], "relaxed_in": "r²SCAN", "starting_structure": "a measured one from the Crystallography Open Database"}, "ground_state": {"method": "r²SCAN", "program": "our DFT code", "energy_above_hull_meV_per_atom": 0, "magnetic_order_without_4f_moments": "none"}, "notes_on_the_results": {"notes": ["The conductivity isn't settled, since the calculation gives its phonons a mean width of 10.7% of their frequencies, which is too wide for the method, whose limit is 8%. That width may be the method's error, since the crystal has stiff bonds, with phonons up to 3685 cm⁻¹, and where such bonds swing, as in a molecular ion, this method can overstate four-phonon scattering. Without four-phonon scattering, whose calculated rates are unsure once they are so high, the mean width would be 2.9%. The fitted force constants give no imaginary phonon.", "The solution itself came to 1.44 W/(m K), as a mean over directions. That and the figures below may be far off, and count as no values. In our tests, crystals that were too anharmonic mostly came out at 0.4 to 0.9 times their measured conductivities, but CuI at 4 times. The force constants were fitted to the forces in 70 randomly displaced supercells, with Born charges found by perturbation theory in our DFT code with r²SCAN.", "By direction, the solution came to 1.55 W/(m K) along a, 1.45 along b and 1.34 along c, and its principal values are 1.30, 1.45 and 1.55. The lowest lies 3° from the normal to a and b.", "The heat capacity is 2.92 MJ/(m³ K). In displacements as large as classical thermal motion's, the cubic forces are 19% of the harmonic ones. The strongest bonds set that figure, which says little of a loosely held atom. Over all the modes, most of which carry little heat, the phonons' widths are on average 10.7% of their frequencies, and would be 2.9% without four-phonon scattering. Four-phonon collisions make 22% of the scattering of those that carry the heat.", "Half of the heat is carried by phonons below 53 cm⁻¹, and nine tenths below 182, in a spectrum that reaches 3685 and whose widest gap runs from 1248 to 3679. Half is carried by free paths of over 8.3 nm, in modes that hold 0.49% of the heat capacity. Half is carried by phonons that are faster than 2.9 km/s, and half by those that live longer than 2.3 ps. These medians follow whichever modes still carry the heat, so more scattering can raise them.", "By frequency, in steps of 50 cm⁻¹ from zero, the shares of the heat are 40, 41, 6, 4, 1, 0, 1, 1 and 1%, with 4% above 450. By branch, counted from the lowest at each wavevector, the first 6 carry 24, 19, 14, 13, 10 and 1%, and the other 90 together 20%.", "These are the 8 modes with the largest shares of the heat on this mesh of 189 wavevectors, each with its number of equivalent wavevectors, its frequency, speed and lifetime, and their joint share: branch 4 at q = (0, 1/3, 0), ×2, 52 cm⁻¹, 5.5 km/s, 3.6 ps, 3.5%; branch 1 at q = (1/9, 1/3, 0), ×4, 31 cm⁻¹, 3.7 km/s, 5.1 ps, 3.2%; branch 4 at q = (1/9, 0, 0), ×2, 51 cm⁻¹, 5.5 km/s, 3.9 ps, 3.1%; branch 5 at q = (0, 1/3, 1/7), ×4, 61 cm⁻¹, 4.9 km/s, 2.6 ps, 2.9%; branch 2 at q = (1/9, 0, −1/7), ×2, 27 cm⁻¹, 3.9 km/s, 7.2 ps, 2.8%; branch 1 at q = (1/9, 0, 0), ×2, 26 cm⁻¹, 4.0 km/s, 6.5 ps, 2.7%; branch 1 at q = (0, 0, 1/7), ×2, 19 cm⁻¹, 2.9 km/s, 14 ps, 2.6%; branch 1 at q = (0, 1/3, 1/7), ×4, 31 cm⁻¹, 3.6 km/s, 3.9 ps, 2.4%. The modes nearest Γ also stand for the longer waves that the mesh misses, so their shares, and those of the lowest frequencies, depend on the mesh. The four-phonon rates are sampled at random, so the lifetime and share of a mode that is scattered mostly that way can be far off.", "It would be 26% higher without four-phonon scattering, the same with one isotope of each element, and the same by relaxation times, which treat every collision as resisting the flow. Tunnelling between modes gives 43% of it, or 0.61 W/(m K), which is left out of the shares of the heat above. Our own correction for the longest sound waves, which phono3py's mesh samples poorly, gives 11% of the conductivity. In grains of 100 nm, whose walls scatter every phonon, it is 1.34 W/(m K), or 93% as much. That includes 0.61 W/(m K) of tunnelling, which was calculated again with the walls' scattering added to the modes' widths. Of the heat in those grains, tunnelling aside, half is carried below 54 cm⁻¹ and nine tenths below 199, and the lowest three branches carry 54%. With tunnelling, the conductivity within such a grain is 1.43 W/(m K) along a, 1.37 along b and 1.26 along c. Tunnelling isn't calculated again for the mean values without four-phonon scattering and with one isotope of each element, but is held at 0.61 W/(m K).", "By the fitted force constants, the lowest optical mode at Γ is 35 cm⁻¹, moving the atoms mostly along c, with 59% of its kinetic energy on Pr, 29% on O and 12% on S; and the lowest mode of the waves that double the cell, at q = (0, 1/2, 0), is 23 cm⁻¹, moving the atoms mostly along c, with 57% of its kinetic energy on Pr, 30% on O and 12% on S. Under 40 cm⁻¹ the fit can be off by tens of cm⁻¹, and can hide a weak instability. A mode can be low because its atoms are heavy, so these shares needn't show which atom is held most loosely.", "At 600 K its phonons are strongly damped. Heat then also shifts their frequencies, which is left out, and can change the value by a third or more. The widths and the four-phonon share may be too high, and the conductivity too low, since the crystal has stiff bonds, with phonons up to 3685 cm⁻¹, and where such bonds swing, as in a molecular ion, this method can overstate four-phonon scattering. The 4f levels of Pr, which scatter phonons and hold heat in a real crystal, are left out. Hydrogen's zero-point motion is large, and its effect on the force constants is left out. In our test, r²SCAN gave LiH 1.5 times its measured conductivity, and NaH 3 times a pressed pellet's.", "A separate calculation of its harmonic spectrum, by frozen waves, found no imaginary mode at its own wavevectors."]}, "run_times": {"this_property": ["Drawing of randomly displaced supercells: 4 s on 4 vCPUs (Intel Xeon).", "Our DFT code, r²SCAN single point, 72 runs: from 6 s (96 atoms, 4 k-points) to 35 s (160 atoms, 6 k-points) on 16 vCPUs, summing to 17 min.", "Our DFT code, r²SCAN single point, 2 runs (96 atoms, 2 k-points): 19 s each on 4 vCPUs (Intel Xeon).", "Our DFT code, r²SCAN DFPT permittivity and Born charges with their ground state (32 atoms, 24 k-points): 2.1 min on 16 vCPUs (AMD EPYC).", "phono3py and FourPhonon, phonon Boltzmann transport with three-phonon scattering and randomly sampled four-phonon processes, after a fit of force constants to given forces (32 atoms, 189 three-phonon q-points): 15 min on 16 vCPUs (Intel Xeon).", "Together these used 9.2 vCPU-hours."]}}